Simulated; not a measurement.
{"formula": "Sm3Cu4Ge4", "space_group": "Immm", "property": "electric field gradients and quadrupole couplings", "method": {"name": "r²SCAN", "program": "our DFT code", "known_error": "In our tests on 74 crystals, 83 quadrupole couplings of various elements lay typically 10% from the measured ones, and within 25% four times in five, though small ones can be far off."}, "notes": ["The gradients are for atoms at rest. Vzz is the tensor's principal value of largest size. A coupling is the size of eQVzz/h, for the isotope's tabulated quadrupole moment Q (Stone, IAEA, INDC(NDS)-0833, 2021). A site's number counts its element's sites in the structure's order.", "In our tests on five metals of lanthanides with 4f in the core, each relaxed in both codes, our DFT code's and VASP's gradients at atoms other than the lanthanide and Pt differed by up to a quarter, and small ones and their asymmetries by more.", "Any hyperfine field from the 4f moments of Sm is left out.", "The remaining notes are on the crystal's structure and ground state.", "Sm is calculated as trivalent, with its 4f electrons held in the core, so their moment and levels are left out. Its PAW file is pslibrary's, regenerated with an added f projector that was set by agreement with VASP."], "caution": "Some of these results are doubtful; see the notes after them.", "values": {"sites": {"Sm1": {"Vzz_1e21_V_per_m2": null}, "Sm2": {"Vzz_1e21_V_per_m2": null}, "Cu": {"Vzz_1e21_V_per_m2": -1.77, "asymmetry": 0.68, "Vzz_axis": "at 23° to its shortest bond (to Cu)", "isotope": "63Cu", "quadrupole_coupling_size_MHz": 9.44, "highest_NQR_line_MHz": 5.07}, "Ge1": {"Vzz_1e21_V_per_m2": 7.11, "asymmetry": 0.68, "isotope": "73Ge", "quadrupole_coupling_size_MHz": 33.7, "highest_NQR_line_MHz": 5.4}, "Ge2": {"Vzz_1e21_V_per_m2": 7.39, "asymmetry": 0.76, "isotope": "73Ge", "quadrupole_coupling_size_MHz": 35.0, "highest_NQR_line_MHz": 5.55}}}, "structure": {"cell": {"a": 4.255, "b": 6.663, "c": 14.108}, "sites": [["Sm", "2a", 0, 0, 0], ["Sm", "4j", 0.5, 0, 0.3673], ["Cu", "8l", 0, 0.3139, 0.3334], ["Ge", "4h", 0, 0.1886, 0.5], ["Ge", "4i", 0, 0, 0.2162]], "relaxed_in": "r²SCAN", "starting_structure": "a calculated one from the Materials Project"}, "ground_state": {"method": "r²SCAN", "program": "our DFT code", "energy_above_hull_meV_per_atom": 0, "magnetic_order_without_4f_moments": "none"}, "notes_on_the_results": {"notes": ["In 10²¹ V/m², Vzz comes out as +5.65 (asymmetry 0.98) at Sm1 and +6.55 (asymmetry 0.23) at Sm2. That isn't given as a value, since the 4f electrons are frozen as a round shell, which leaves out their own gradient.", "By Löwdin's projections, Cu's d orbitals hold 9.72 electrons, and dxy + dx²−y² − (dxz + dyz)/2 − dz² is +0.01, with z along the axis of Vzz. These counts move charge from anions to cations, so they compare only between sites with like neighbours, and to about 0.03 electron. A positive imbalance makes Vzz more positive, but uneven p orbitals, which aren't counted, often outweigh it.", "At Ge1 and Ge2, a coarser mesh of k-points may change the gradient by up to a quarter, or by 0.04 × 10²¹ V/m² where it is small.", "Where the asymmetry is near 1, Vzz's sign and axis say little."]}, "run_times": {"this_property": ["Our DFT code, r²SCAN single point with electric field gradients (11 atoms, 1,024 k-points): 24 s on 16 vCPUs (AMD EPYC).", "Our DFT code, r²SCAN single point with electric field gradients (11 atoms, 480 k-points): 41 s on 4 vCPUs (AMD EPYC).", "Our DFT code, r²SCAN single point (11 atoms, 480 k-points): 52 s on 4 vCPUs (AMD EPYC).", "Together these used 13 vCPU-minutes."]}}